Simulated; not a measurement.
{"formula": "Sr2MnGaO5", "space_group": "Ima2", "property": "surface energy and band edges", "of": {"face": "(1 0 1)", "terminations": ["Sr, with O at 0.27 Å beneath it as cut", "Mn, with SrO2 at 0.65 Å beneath it as cut"]}, "method": {"name": "r²SCAN+U (U = 1.7 eV on Mn) on a slab", "program": "dft"}, "notes": ["The cut breaks 16.9 Sr–O (2.63 to 2.84 Å), 6.4 Mn–O (1.92 to 2.39 Å) and 2.1 Ga–O (1.89 Å) bonds per nm², for the two new faces together.", "The slab's two sides differ, so its energy and stress are their means, and any pair of numbers is in the order of the terminations.", "With a U, the d or f electrons at a face may have several states, and no other was sought.", "The slab is bare and stoichiometric. A learned potential (PET-OMat) chose its cut.", "The remaining notes are on the crystal's structure and ground state.", "In our tests on oxides, the gap in r²SCAN with a U missed measured ones by 0.5 eV on average, and was about as often too wide as too narrow.", "r²SCAN+U can choose the wrong magnetic order, or give one to a crystal that really has none."], "caution": "Some of these results are doubtful; see the notes after them.", "values": {"mean_surface_energy_J_per_m2": null, "ionisation_energy_eV": null, "electron_affinity_eV": null}, "structure": {"cell": {"a": 16.33, "b": 5.498, "c": 5.355}, "sites": [["Sr", "8c", 0.1122, 0.0134, 0], ["Mn", "4a", 0, 0, 0.5027], ["Ga", "4b", 0.25, 0.5695, 0.9601], ["O", "4b", 0.25, 0.6222, 0.6119], ["O", "8c", 0.0049, 0.7484, 0.7517], ["O", "8c", 0.1457, 0.0423, 0.5196]], "relaxed_in": "r²SCAN+U (U = 1.7 eV on Mn)", "starting_structure": "a measured one from the Crystallography Open Database", "slab": {"atoms": 72, "thickness_A": 20.4, "surface_cell": {"a": 5.5, "b": 9.02, "gamma": 107.7}}}, "ground_state": {"method": "r²SCAN+U", "program": "dft", "energy_above_hull_meV_per_atom": 0, "magnetic_order": "antiferromagnetic"}, "notes_on_the_results": {"notes": ["As cut, the slab has an electric field inside, from a polar cut or from charge that passes between its sides, and it wasn't relaxed. Another termination of this face needn't have one. Such a field tilts a slab's levels, and makes its energy depend on its thickness. So its figures are unreliable, and none is given as a value.", "The remaining notes are on the crystal's structure and ground state.", "Against the structure on which the magnetic orders were first compared, the lowest one's relaxation strains the crystal by up to 2.2% and shifts atoms by up to 0.06 Å."], "on_the_method": {"known_error": "None applies, since it gives no value."}}, "run_times": {"this_property": ["The learned potential PET-OMat, first guess at the structure, which DFT may not use (18 atoms): 8 s on 4 vCPUs (Intel Xeon).", "The learned potential PET-OMat, screening and relaxations of candidate slabs, 5 runs (at most 96 atoms): from 61 s (1 face) to 3.2 min (12 faces) on 16 vCPUs, summing to 9.6 min.", "r²SCAN+U single point, 31 runs (spin-polarised): from 40 s (36 atoms, 30 k-points) to 15 min (90 atoms, 55 k-points, cell with vacuum) on 16 vCPUs (AMD EPYC), summing to 2.1 h.", "r²SCAN+U single point, 4 runs (18 atoms, spin-polarised): from 41 s (48 k-points) to 68 s (56 k-points) on 4 vCPUs (AMD EPYC), summing to 3.8 min.", "r²SCAN+U single point, 4 runs (spin-polarised, cell with vacuum): from 8.7 min (72 atoms, 60 k-points) to 13 min (90 atoms, 55 k-points) on 32 vCPUs (AMD EPYC), summing to 45 min.", "r²SCAN+U relaxation in a fixed cell, 20 runs (spin-polarised): from 24 s (18 atoms, 56 k-points, 5 steps) to 39 min (90 atoms, 28 k-points, cell with vacuum, 16 steps) on 16 vCPUs (AMD EPYC), summing to 2.3 h.", "HSE06 single point with band energies (18 atoms, 32 k-points, bands at 3 k-points, spin-polarised): 76 s on 16 vCPUs (AMD EPYC).", "r²SCAN+U single point with band energies (18 atoms, 32 k-points, bands at 1 k-point, spin-polarised): 26 s on 4 vCPUs (AMD EPYC).", "r²SCAN+U single point with band energies, 2 runs (108 atoms, spin-polarised, cell with vacuum): 5.9 min (6 k-points, bands at 14 k-points) and 12 min (12 k-points, bands at 22 k-points) on 16 vCPUs (AMD EPYC).", "HSE06 single point (36 atoms, 16 k-points, spin-polarised, cell with vacuum): 55 min on 16 vCPUs (AMD EPYC).", "HSE06 single point, 2 runs (72 atoms, spin-polarised, cell with vacuum): 63 min (3 k-points) and 88 min (4 k-points) on 32 vCPUs (AMD EPYC).", "HSE06 single point, unfinished, 2 runs (54 atoms, 8 k-points, spin-polarised, cell with vacuum): 10 to 20 h each on 16 vCPUs (AMD EPYC).", "Together these used 678 vCPU-hours.", "These runs were for 8 cuts of its faces together."]}}